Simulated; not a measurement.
{"material": "amorphous SiO₂/largely crystalline HfO₂ with an oxide layer of 75% B and 25% Hg", "family": "dipole layers between amorphous silica and largely crystalline hafnia", "design": {"dopant": "Hg", "codopant": "B", "share": 75}, "added_cations_1e14_per_cm2": {"B": 5.44, "Hg": 1.81}, "method": "Learned potentials made this structure. NEP89 quenched the two films, and PET-MAD relaxed them, and then, with every mass set to 25 u, melted the middle of the stack at 5000 K, held it at 3200 K for 4.5 ps, cooled it to 1400 K in 9 ps and then to 100 K, and relaxed it. r²SCAN at 500 eV (PAW, Γ point, dipole correction) then relaxed it for up to 12 steps, towards 0.12 eV/Å. Atoms tagged 0 stayed where the potentials put them, and those tagged 2 moved as one body. The undoped stacks' and crystalline oxides' values were calculated beforehand in the DFT code, with the same PAW files. A threshold shift is the vacuum step of a blank, which is the same stack with a layer of HfO₂, less this stack's.", "check_against_measurements": "This method missed its check: for six elements, differences between mean shifts were 0.32 V off, where 0.25 was allowed and predicting no change gives 0.44. That supports a large change's direction, and not its size. The other quantities are unchecked. No measured shift was compared for B. No measured shift was compared for Hg.", "limits": "There is no silicon channel, gate metal or fixed charge, and the layer was put at the interface by hand. The potentials have no explicit long-range electrostatics. PET-MAD's energies favour large dipoles more than r²SCAN's do, so it probably exaggerates differences between layers. The slab's free faces can set its gap. The melt's height is fixed by an assumed volume for each oxide, which the added thickness mostly repeats.", "note": "This is one small glass. Its step scatters from glass to glass by 0.6 to 1.2 V, depending on the layer, so only the mean of many is a prediction. A state's shares are as the DFT code divides it among the atoms, and another division would give other shares.", "zero_of_the_shifts": "The blank only adds HfO₂ to HfO₂, which should shift nothing, yet its vacuum step lies 0.26 ± 0.05 V from that of the stack with no layer, for an unknown cause. So the zero of these shifts is unsure by about that much, and those from the blank were mostly more negative than the measured ones.", "threshold_shift_of_all_cells_V": {"mean": -0.563, "standard_error": 0.1, "cells": 96, "mean_from_the_stack_with_no_layer": -0.303}, "r2SCAN": {"vacuum_step_hafnia_less_silica_eV": -1.314, "slab_gap_eV": 2.651, "highest_filled_state_shares": {"Si": 0.0, "O": 0.95, "Hf": 0.05, "B": 0.0, "Hg": 0.0}, "lowest_empty_state_shares": {"Si": 0.02, "O": 0.46, "Hf": 0.07, "B": 0.01, "Hg": 0.45}, "threshold_shift_V": -0.079, "largest_force_left_eV_per_angstrom": 1.356, "dopants": {"B": {"effective_coordination_number": 2.8, "oxygen_bond_angstrom": 1.36, "share_of_its_oxygens_on_Si": 0.06, "share_of_its_oxygens_on_Hf": 0.88}, "Hg": {"effective_coordination_number": 2.29, "oxygen_bond_angstrom": 2.073, "share_of_its_oxygens_on_Si": 0.2, "share_of_its_oxygens_on_Hf": 0.6}}, "Si_O_Si_bridges": 48, "oxygens_on_one_Si": 1, "O_O_bonds": 0}, "structure_from_the_learned_potentials": {"cell_angstrom": [10.5, 10.5, 29.0], "elements": "Si O O O O O O O O O Si Si O Si O O O O O Si O O Si Si Si O O Si O O O O O Si Si Si Si O O O Si O Si O O Si O Si O O O O O O O Si Si O O Si O Si Si O O Si O O O O O Si Hf Hf O Hf Hf O O O Hf O Hf O O O O O O O O O O O Hf Hf O O O O O O O O O O O Hf O O O Hf O Hf Hf O Hf O O Hf O Hf Hf O O Hf O O Hf O O Hf Hf O Hf O O O Hf O Hf O O Hf O O O B O B Hg B O O B O B O B O O Hg O", "tags": "0100100000001111101000011001101000111101010101101010101100100110000111101112121222122222222111221122211212211212121112121222111221112121111212211111111111111111111", "positions_angstrom": [[1.001, 0.464, 6.383], [0.918, 9.252, 10.09], [0.733, 9.462, 5.757], [10.414, 1.648, 6.042], [2.805, 8.965, 12.021], [9.079, 9.995, 8.72], [3.467, 5.588, 7.596], [7.79, 6.24, 5.395], [2.524, 7.428, 5.77], [0.857, 7.606, 7.708], [3.625, 1.691, 6.847], [9.263, 5.832, 5.978], [10.346, 0.422, 15.18], [4.269, 9.529, 11.741], [6.357, 1.978, 12.494], [7.567, 4.157, 12.269], [7.486, 6.689, 11.723], [1.061, 4.887, 7.945], [0.559, 0.24, 12.873], [0.24, 6.236, 8.338], [2.949, 3.075, 7.334], [9.174, 3.035, 8.075], [0.988, 7.881, 6.106], [8.295, 5.306, 11.388], [2.419, 3.626, 11.374], [4.939, 6.402, 5.447], [7.831, 2.153, 6.017], [0.092, 1.451, 11.885], [2.127, 6.886, 10.484], [4.55, 7.909, 7.527], [4.918, 1.818, 10.259], [6.599, 3.22, 8.075], [0.977, 0.293, 7.989], [2.572, 4.368, 8.208], [7.752, 2.598, 11.922], [0.08, 10.353, 9.276], [0.678, 6.087, 11.35], [7.438, 9.051, 10.577], [10.41, 6.859, 5.385], [5.435, 8.449, 12.165], [3.802, 6.824, 6.562], [7.793, 2.351, 10.302], [9.294, 2.764, 6.451], [8.041, 4.826, 9.816], [5.089, 1.95, 6.179], [6.518, 7.811, 11.108], [2.711, 3.903, 9.775], [7.906, 3.385, 9.052], [1.338, 2.466, 11.72], [3.947, 0.714, 8.08], [4.326, 0.478, 12.481], [9.305, 6.053, 7.602], [10.33, 1.011, 10.358], [6.349, 5.993, 7.557], [1.78, 4.967, 11.998], [4.853, 1.904, 11.878], [7.565, 9.588, 9.051], [6.233, 4.165, 5.62], [0.55, 7.544, 12.155], [6.339, 5.727, 5.95], [6.504, 0.295, 8.825], [4.975, 0.532, 9.29], [1.631, 8.263, 11.154], [2.498, 0.951, 5.935], [7.126, 8.416, 8.032], [6.422, 2.822, 6.488], [9.533, 4.225, 5.726], [10.392, 6.237, 9.876], [5.711, 7.165, 9.851], [3.816, 3.144, 12.13], [4.473, 9.755, 10.142], [5.906, 7.376, 8.262], [1.636, 2.852, 19.437], [10.428, 0.368, 18.594], [0.33, 1.54, 20.088], [8.815, 7.106, 23.186], [5.368, 8.329, 19.437], [1.812, 8.361, 21.602], [3.745, 1.609, 19.307], [1.815, 0.386, 21.796], [3.564, 9.773, 22.085], [5.314, 8.361, 21.604], [10.454, 5.533, 18.079], [0.067, 5.957, 23.609], [3.564, 3.15, 23.557], [8.814, 5.634, 21.8], [0.064, 8.396, 23.558], [5.313, 3.11, 21.6], [7.06, 3.149, 23.556], [7.064, 8.399, 23.561], [3.566, 0.71, 23.61], [5.064, 10.213, 18.473], [7.374, 4.876, 16.006], [9.498, 4.109, 16.918], [3.565, 4.522, 22.085], [0.064, 9.771, 22.088], [8.565, 2.981, 15.157], [3.595, 3.289, 16.486], [0.065, 3.148, 23.554], [7.063, 0.709, 23.615], [1.815, 3.111, 21.6], [7.158, 9.554, 19.877], [1.114, 9.307, 17.736], [3.565, 5.959, 23.612], [1.779, 4.197, 17.519], [8.814, 8.361, 21.604], [5.316, 0.385, 21.796], [6.081, 6.221, 16.608], [6.52, 1.942, 18.695], [5.313, 5.636, 21.797], [8.392, 6.025, 18.623], [7.064, 9.772, 22.09], [8.896, 9.282, 17.872], [1.816, 7.106, 23.184], [5.378, 3.297, 19.441], [10.493, 9.408, 20.033], [7.156, 0.257, 17.883], [8.813, 0.385, 21.801], [6.368, 0.449, 16.116], [5.315, 1.857, 23.184], [3.726, 7.164, 19.287], [8.814, 1.857, 23.185], [5.314, 7.107, 23.186], [7.063, 5.96, 23.61], [1.391, 3.065, 15.414], [3.401, 5.505, 18.023], [6.293, 7.833, 17.752], [0.065, 0.709, 23.611], [1.816, 1.858, 23.183], [0.355, 4.349, 19.767], [10.466, 7.024, 19.602], [1.675, 8.134, 19.353], [7.063, 4.522, 22.085], [3.452, 4.194, 19.782], [0.065, 4.522, 22.084], [10.062, 6.855, 16.56], [7.04, 4.496, 19.979], [1.727, 6.634, 17.993], [8.704, 8.046, 19.518], [1.817, 5.636, 21.793], [10.167, 2.211, 16.068], [3.56, 8.4, 23.555], [8.814, 3.111, 21.601], [10.296, 8.69, 16.168], [4.147, 6.191, 16.295], [6.923, 6.906, 20.103], [1.087, 1.747, 17.689], [7.502, 8.123, 14.902], [9.17, 2.004, 12.465], [2.231, 3.415, 16.382], [3.561, 6.3, 13.707], [8.42, 4.041, 15.993], [5.405, 4.87, 18.117], [6.486, 7.384, 14.893], [4.046, 0.283, 19.206], [8.535, 8.822, 14.999], [7.414, 5.74, 19.531], [8.952, 1.278, 17.553], [0.48, 10.225, 14.142], [9.799, 5.31, 11.954], [0.913, 9.003, 14.543], [4.945, 1.834, 16.073], [3.39, 9.733, 19.915]]}, "structure_after_r2SCAN": {"cell_angstrom": [10.5, 10.5, 29.0], "elements": "Si O O O O O O O O O Si Si O Si O O O O O Si O O Si Si Si O O Si O O O O O Si Si Si Si O O O Si O Si O O Si O Si O O O O O O O Si Si O O Si O Si Si O O Si O O O O O Si Hf Hf O Hf Hf O O O Hf O Hf O O O O O O O O O O O Hf Hf O O O O O O O O O O O Hf O O O Hf O Hf Hf O Hf O O Hf O Hf Hf O O Hf O O Hf O O Hf Hf O Hf O O O Hf O Hf O O Hf O O O B O B Hg B O O B O B O B O O Hg O", "tags": "0100100000001111101000011001101000111101010101101010101100100110000111101112121222122222222111221122211212211212121112121222111221112121111212211111111111111111111", "positions_angstrom": [[1.001, 0.464, 6.383], [0.902, 9.246, 10.146], [0.733, 9.462, 5.757], [10.414, 1.648, 6.042], [2.866, 8.895, 12.027], [9.079, 9.995, 8.72], [3.467, 5.588, 7.596], [7.79, 6.24, 5.395], [2.524, 7.428, 5.77], [0.857, 7.606, 7.708], [3.625, 1.691, 6.847], [9.263, 5.832, 5.978], [9.454, 0.394, 14.87], [4.305, 9.552, 11.73], [6.338, 1.963, 12.433], [7.53, 4.199, 12.223], [7.525, 6.718, 11.715], [1.061, 4.887, 7.945], [0.437, 0.282, 12.909], [0.24, 6.236, 8.338], [2.949, 3.075, 7.334], [9.174, 3.035, 8.075], [0.988, 7.881, 6.106], [8.3, 5.325, 11.357], [2.423, 3.617, 11.36], [4.939, 6.402, 5.447], [7.831, 2.153, 6.017], [0.056, 1.495, 11.883], [2.082, 6.842, 10.456], [4.55, 7.909, 7.527], [4.886, 1.826, 10.245], [6.599, 3.22, 8.075], [0.977, 0.293, 7.989], [2.572, 4.368, 8.208], [7.712, 2.639, 11.913], [0.074, 10.356, 9.279], [0.676, 6.038, 11.268], [7.488, 9.059, 10.572], [10.41, 6.859, 5.385], [5.518, 8.536, 12.144], [3.802, 6.824, 6.562], [7.809, 2.361, 10.306], [9.294, 2.764, 6.451], [8.051, 4.836, 9.798], [5.089, 1.95, 6.179], [6.56, 7.831, 11.09], [2.708, 3.917, 9.778], [7.906, 3.385, 9.052], [1.338, 2.463, 11.708], [3.947, 0.714, 8.08], [4.277, 0.497, 12.459], [9.305, 6.053, 7.602], [10.304, 1.013, 10.368], [6.349, 5.993, 7.557], [1.755, 4.941, 11.993], [4.832, 1.914, 11.859], [7.565, 9.588, 9.051], [6.233, 4.165, 5.62], [0.696, 7.474, 12.258], [6.339, 5.727, 5.95], [6.504, 0.295, 8.825], [4.974, 0.54, 9.28], [1.705, 8.242, 11.11], [2.498, 0.951, 5.935], [7.126, 8.416, 8.032], [6.422, 2.822, 6.488], [9.533, 4.225, 5.726], [10.325, 6.297, 9.868], [5.719, 7.184, 9.86], [3.803, 3.152, 12.137], [4.457, 9.759, 10.131], [5.906, 7.376, 8.262], [0.308, 3.012, 19.007], [9.134, 0.55, 18.138], [-1.003, 1.71, 19.63], [7.487, 7.304, 22.735], [4.04, 8.512, 18.998], [0.483, 8.559, 21.151], [2.459, 1.795, 18.866], [0.486, 0.584, 21.346], [2.236, 9.971, 21.635], [3.986, 8.559, 21.153], [9.118, 5.666, 17.628], [-1.261, 6.155, 23.159], [2.236, 3.348, 23.106], [7.486, 5.832, 21.349], [-1.264, 8.594, 23.108], [3.984, 3.308, 21.15], [5.732, 3.347, 23.105], [5.735, 8.597, 23.11], [2.237, 0.908, 23.159], [3.759, 10.398, 18.013], [6.095, 4.926, 15.61], [8.238, 4.163, 16.492], [2.236, 4.719, 21.634], [-1.264, 9.969, 21.637], [7.31, 3.049, 14.722], [2.319, 3.338, 16.055], [-1.263, 3.346, 23.104], [5.735, 0.907, 23.164], [0.486, 3.309, 21.15], [5.843, 9.738, 19.362], [-0.181, 9.464, 17.35], [2.237, 6.157, 23.162], [0.522, 4.363, 17.06], [7.485, 8.559, 21.153], [3.988, 0.583, 21.345], [4.782, 6.282, 16.145], [5.219, 2.151, 18.192], [3.985, 5.833, 21.346], [7.063, 6.189, 18.153], [5.736, 9.97, 21.639], [7.593, 9.373, 17.384], [0.488, 7.304, 22.733], [4.058, 3.455, 18.988], [9.139, 9.579, 19.578], [5.856, 0.444, 17.44], [7.485, 0.583, 21.35], [5.066, 0.511, 15.664], [3.987, 2.054, 22.733], [2.376, 7.337, 18.894], [7.486, 2.055, 22.734], [3.985, 7.304, 22.735], [5.734, 6.158, 23.159], [0.132, 3.249, 14.95], [2.053, 5.696, 17.685], [4.827, 7.866, 17.299], [-1.263, 0.907, 23.16], [0.487, 2.056, 22.733], [-0.952, 4.518, 19.289], [9.147, 7.174, 19.148], [0.344, 8.302, 18.951], [5.734, 4.72, 21.634], [2.128, 4.405, 19.329], [-1.263, 4.72, 21.634], [8.734, 6.945, 16.062], [5.666, 4.706, 19.504], [0.393, 6.812, 17.532], [7.413, 8.224, 19.105], [0.489, 5.834, 21.343], [8.954, 2.283, 15.534], [2.232, 8.598, 23.105], [7.485, 3.308, 21.151], [9.01, 8.789, 15.827], [2.744, 6.4, 15.742], [5.615, 7.11, 19.648], [-0.196, 1.918, 17.232], [6.374, 8.278, 14.41], [9.155, 2.11, 12.5], [0.97, 3.539, 15.955], [1.672, 7.148, 14.106], [7.158, 4.097, 15.588], [4.017, 5.011, 17.59], [5.395, 7.5, 14.592], [2.743, 0.462, 18.754], [7.422, 8.974, 14.406], [6.084, 5.937, 19.074], [7.677, 1.376, 17.009], [-0.142, 10.215, 14.05], [9.809, 5.319, 11.938], [0.053, 8.918, 14.466], [3.581, 1.831, 15.641], [2.078, 9.921, 19.454]]}, "run_times": ["melt and quench of 2 cells with the learned potential PET-MAD, 64 runs (163 atoms): 2,008 to 6,392 s each on 4 vCPUs (AMD EPYC, Intel Xeon).", "r²SCAN relaxation, 120 runs (163 atoms): 135 to 1,587 s each on 16 vCPUs (AMD EPYC, Intel Xeon).", "HSE06 single point, 3 runs (163 atoms): 745 to 1,022 s each on 16 vCPUs (Intel Xeon)."]}